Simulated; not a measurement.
{"series": "On LaF₃(0001), one La atom takes one hfac after another", "what_changes": "their number", "about": "These values are gathered from the members' own records, and the series may have further members that aren't given here. A pair of members is compared in the methods that have both. The methods disagree on it if two put it in opposite orders, each by more than any stated margin, and it's otherwise too close to tell if one is within that margin. Signs are counted likewise. A percentage is null where the mean size is within the margin. Agreement between methods doesn't show that they're right.", "quantities": [{"quantity": "the energy to take up the last ligand from its acid, in eV", "methods_and_checks": ["A model of a step in thermal atomic layer etching. Materials and reagents are varied systematically, so this pair needn't be a known or workable etch. Each value is the energy of its equation's right side less the left, so a large positive one is a very unfavourable step. What isn't in square brackets is a gas. Each gas is the one written molecule, though some would condense or form dimers, as those of Al and Ga do strongly. Plane-wave PAW DFT, with no zero-point terms. Learned potentials proposed the structures, r²SCAN+rVV10 converged them, and any other method is a single point on those. RPBE has no dispersion term, so can put a state that dispersion binds, as it does a large adsorbed molecule, far too high. This sort missed our check against the temperatures at which chlorosilanes and TiCl₄ begin to etch fluoride powders, which tests only an order. Over 17 cases, the energy of an atom's whole removal from one flat face in r²SCAN+rVV10 put 28 of 38 like pairs (74%) in the measured order, where the mark was 75% and chance gives 50%. Those cases rest on seven slabs, and no other ligand or sort of surface was tested. With two or more ligands on the atom, one search alone can miss a far lower form. "], "members": [{"member": "1", "note": "[surface] + Hhfac → [La with 1 hfac] + HF. hfac is hexafluoroacetylacetonate.", "r²SCAN+rVV10": -0.35, "HSE06-D3(BJ)": -0.38, "rev-vdW-DF2": -0.19, "RPBE": 0.6, "ωB97M-V": -0.43}, {"member": "2", "note": "[La with 1 hfac] + Hhfac → [La with 2 hfac] + HF. hfac is hexafluoroacetylacetonate. By a learned potential, the surface with 2 hfac on its La atom and 2 F fewer is metastable by about 0.2 eV.", "r²SCAN+rVV10": -0.32, "HSE06-D3(BJ)": -0.01, "rev-vdW-DF2": 0.04, "RPBE": 1.71, "ωB97M-V": -0.45}, {"member": "3", "note": "[La with 2 hfac] + Hhfac → [La with 3 hfac] + HF. hfac is hexafluoroacetylacetonate. By a learned potential, the surface with 3 hfac on its La atom and 3 F fewer is metastable by about 0.9 eV. Its own record lists a doubt.", "r²SCAN+rVV10": 0.4, "HSE06-D3(BJ)": 0.72, "rev-vdW-DF2": 0.69, "RPBE": 2.38, "ωB97M-V": 0.35}], "agreement": {"margin": 0.03, "all methods but RPBE": {"on_each_member's_sign": {"agree": 2, "disagree": 1}, "on_each_pair's_order": {"agree": 2, "disagree": 0, "too_close_to_tell": 1}}, "all methods": {"on_each_member's_sign": {"agree": 1, "disagree": 2}, "on_each_pair's_order": {"agree": 2, "disagree": 0, "too_close_to_tell": 1}}, "HSE06-D3(BJ) against r²SCAN+rVV10": {"on_each_member's_sign": {"agree": 2, "disagree": 0, "too_close_to_tell": 1}, "on_each_pair's_order": {"agree": 2, "disagree": 0, "too_close_to_tell": 1}, "mean_difference": 0.2, "mean_absolute_difference_as_percent_of_the_mean_size": 61.7, "mean_absolute_difference_in_changes_between_members_as_percent_of_their_mean_size": 46.7}, "rev-vdW-DF2 against r²SCAN+rVV10": {"on_each_member's_sign": {"agree": 2, "disagree": 1}, "on_each_pair's_order": {"agree": 2, "disagree": 0, "too_close_to_tell": 1}, "mean_difference": 0.27, "mean_absolute_difference_as_percent_of_the_mean_size": 75.7, "mean_absolute_difference_in_changes_between_members_as_percent_of_their_mean_size": 26.7}, "ωB97M-V against r²SCAN+rVV10": {"on_each_member's_sign": {"agree": 3, "disagree": 0}, "on_each_pair's_order": {"agree": 2, "disagree": 0, "too_close_to_tell": 1}, "mean_difference": -0.0867, "mean_absolute_difference_as_percent_of_the_mean_size": 24.3, "mean_absolute_difference_in_changes_between_members_as_percent_of_their_mean_size": 10.7}, "RPBE against r²SCAN+rVV10": {"on_each_member's_sign": {"agree": 1, "disagree": 2}, "on_each_pair's_order": {"agree": 2, "disagree": 0, "too_close_to_tell": 1}, "mean_difference": 1.65, "mean_absolute_difference_as_percent_of_the_mean_size": 463.6, "mean_absolute_difference_in_changes_between_members_as_percent_of_their_mean_size": 144.0}}}, {"quantity": "the energy for the atom to leave with its ligands, in eV", "methods_and_checks": ["A model of a step in thermal atomic layer etching. Materials and reagents are varied systematically, so this pair needn't be a known or workable etch. Each value is the energy of its equation's right side less the left, so a large positive one is a very unfavourable step. What isn't in square brackets is a gas. Each gas is the one written molecule, though some would condense or form dimers, as those of Al and Ga do strongly. Plane-wave PAW DFT, with no zero-point terms. Learned potentials proposed the structures, r²SCAN+rVV10 converged them, and any other method is a single point on those. RPBE has no dispersion term, so can put a state that dispersion binds, as it does a large adsorbed molecule, far too high. This sort missed our check against the temperatures at which chlorosilanes and TiCl₄ begin to etch fluoride powders, which tests only an order. Over 17 cases, the energy of an atom's whole removal from one flat face in r²SCAN+rVV10 put 28 of 38 like pairs (74%) in the measured order, where the mark was 75% and chance gives 50%. Those cases rest on seven slabs, and no other ligand or sort of surface was tested. With two or more ligands on the atom, one search alone can miss a far lower form. "], "members": [{"member": "1", "note": "[La with 1 hfac] → [vacancy] + LaF₂(hfac).", "r²SCAN+rVV10": 6.14, "HSE06-D3(BJ)": 5.68, "rev-vdW-DF2": 5.07, "RPBE": 2.11, "ωB97M-V": 6.32}, {"member": "2", "note": "[La with 2 hfac] → [vacancy] + LaF(hfac)₂. By a learned potential, the surface with 2 hfac on its La atom and 2 F fewer is metastable by about 0.2 eV.", "r²SCAN+rVV10": 6.06, "HSE06-D3(BJ)": 5.25, "rev-vdW-DF2": 4.71, "RPBE": 0.24, "ωB97M-V": 6.3}, {"member": "3", "note": "[La with 3 hfac] → [vacancy] + La(hfac)₃. By a learned potential, the surface with 3 hfac on its La atom and 3 F fewer is metastable by about 0.9 eV. Its own record lists a doubt.", "r²SCAN+rVV10": 5.39, "HSE06-D3(BJ)": 4.22, "rev-vdW-DF2": 3.82, "RPBE": -2.15, "ωB97M-V": 5.58}], "agreement": {"margin": 0.03, "all methods but RPBE": {"on_each_member's_sign": {"agree": 3, "disagree": 0}, "on_each_pair's_order": {"agree": 2, "disagree": 0, "too_close_to_tell": 1}}, "all methods": {"on_each_member's_sign": {"agree": 2, "disagree": 1}, "on_each_pair's_order": {"agree": 2, "disagree": 0, "too_close_to_tell": 1}}, "HSE06-D3(BJ) against r²SCAN+rVV10": {"on_each_member's_sign": {"agree": 3, "disagree": 0}, "on_each_pair's_order": {"agree": 3, "disagree": 0}, "mean_difference": -0.813, "mean_absolute_difference_as_percent_of_the_mean_size": 13.9, "mean_absolute_difference_in_changes_between_members_as_percent_of_their_mean_size": 94.7}, "rev-vdW-DF2 against r²SCAN+rVV10": {"on_each_member's_sign": {"agree": 3, "disagree": 0}, "on_each_pair's_order": {"agree": 3, "disagree": 0}, "mean_difference": -1.33, "mean_absolute_difference_as_percent_of_the_mean_size": 22.7, "mean_absolute_difference_in_changes_between_members_as_percent_of_their_mean_size": 66.7}, "ωB97M-V against r²SCAN+rVV10": {"on_each_member's_sign": {"agree": 3, "disagree": 0}, "on_each_pair's_order": {"agree": 2, "disagree": 0, "too_close_to_tell": 1}, "mean_difference": 0.203, "mean_absolute_difference_as_percent_of_the_mean_size": 3.5, "mean_absolute_difference_in_changes_between_members_as_percent_of_their_mean_size": 8.0}, "RPBE against r²SCAN+rVV10": {"on_each_member's_sign": {"agree": 2, "disagree": 1}, "on_each_pair's_order": {"agree": 3, "disagree": 0}, "mean_difference": -5.8, "mean_absolute_difference_as_percent_of_the_mean_size": 98.9, "mean_absolute_difference_in_changes_between_members_as_percent_of_their_mean_size": 468.0}}}, {"quantity": "the energy of the whole removal from this site, in eV", "methods_and_checks": ["A model of a step in thermal atomic layer etching. Materials and reagents are varied systematically, so this pair needn't be a known or workable etch. Each value is the energy of its equation's right side less the left, so a large positive one is a very unfavourable step. What isn't in square brackets is a gas. Each gas is the one written molecule, though some would condense or form dimers, as those of Al and Ga do strongly. Plane-wave PAW DFT, with no zero-point terms. Learned potentials proposed the structures, r²SCAN+rVV10 converged them, and any other method is a single point on those. RPBE has no dispersion term, so can put a state that dispersion binds, as it does a large adsorbed molecule, far too high. This sort missed our check against the temperatures at which chlorosilanes and TiCl₄ begin to etch fluoride powders, which tests only an order. Over 17 cases, the energy of an atom's whole removal from one flat face in r²SCAN+rVV10 put 28 of 38 like pairs (74%) in the measured order, where the mark was 75% and chance gives 50%. Those cases rest on seven slabs, and no other ligand or sort of surface was tested. With two or more ligands on the atom, one search alone can miss a far lower form. "], "members": [{"member": "1", "note": "[surface] + Hhfac → [vacancy] + LaF₂(hfac) + HF.", "r²SCAN+rVV10": 5.79, "HSE06-D3(BJ)": 5.3, "rev-vdW-DF2": 4.88, "RPBE": 2.72, "ωB97M-V": 5.89}, {"member": "2", "note": "[surface] + 2 Hhfac → [vacancy] + LaF(hfac)₂ + 2 HF.", "r²SCAN+rVV10": 5.39, "HSE06-D3(BJ)": 4.86, "rev-vdW-DF2": 4.57, "RPBE": 2.55, "ωB97M-V": 5.41}, {"member": "3", "note": "[surface] + 3 Hhfac → [vacancy] + La(hfac)₃ + 3 HF. Its own record lists a doubt.", "r²SCAN+rVV10": 5.12, "HSE06-D3(BJ)": 4.55, "rev-vdW-DF2": 4.36, "RPBE": 2.54, "ωB97M-V": 5.05}], "agreement": {"margin": 0.03, "all methods but RPBE": {"on_each_member's_sign": {"agree": 3, "disagree": 0}, "on_each_pair's_order": {"agree": 3, "disagree": 0}}, "all methods": {"on_each_member's_sign": {"agree": 3, "disagree": 0}, "on_each_pair's_order": {"agree": 2, "disagree": 0, "too_close_to_tell": 1}}, "HSE06-D3(BJ) against r²SCAN+rVV10": {"on_each_member's_sign": {"agree": 3, "disagree": 0}, "on_each_pair's_order": {"agree": 3, "disagree": 0}, "mean_difference": -0.53, "mean_absolute_difference_as_percent_of_the_mean_size": 9.8, "mean_absolute_difference_in_changes_between_members_as_percent_of_their_mean_size": 11.9}, "rev-vdW-DF2 against r²SCAN+rVV10": {"on_each_member's_sign": {"agree": 3, "disagree": 0}, "on_each_pair's_order": {"agree": 3, "disagree": 0}, "mean_difference": -0.83, "mean_absolute_difference_as_percent_of_the_mean_size": 15.3, "mean_absolute_difference_in_changes_between_members_as_percent_of_their_mean_size": 22.4}, "ωB97M-V against r²SCAN+rVV10": {"on_each_member's_sign": {"agree": 3, "disagree": 0}, "on_each_pair's_order": {"agree": 3, "disagree": 0}, "mean_difference": 0.0167, "mean_absolute_difference_as_percent_of_the_mean_size": 1.2, "mean_absolute_difference_in_changes_between_members_as_percent_of_their_mean_size": 25.4}, "RPBE against r²SCAN+rVV10": {"on_each_member's_sign": {"agree": 3, "disagree": 0}, "on_each_pair's_order": {"agree": 2, "disagree": 0, "too_close_to_tell": 1}, "mean_difference": -2.83, "mean_absolute_difference_as_percent_of_the_mean_size": 52.1, "mean_absolute_difference_in_changes_between_members_as_percent_of_their_mean_size": 73.1}}}, {"quantity": "the energy of the whole removal from the bulk crystal, in eV", "methods_and_checks": ["A model of a step in thermal atomic layer etching. Materials and reagents are varied systematically, so this pair needn't be a known or workable etch. Each value is the energy of its equation's right side less the left, so a large positive one is a very unfavourable step. What isn't in square brackets is a gas. Each gas is the one written molecule, though some would condense or form dimers, as those of Al and Ga do strongly. Plane-wave PAW DFT, with no zero-point terms. Learned potentials proposed the structures, r²SCAN+rVV10 converged them, and any other method is a single point on those. RPBE has no dispersion term, so can put a state that dispersion binds, as it does a large adsorbed molecule, far too high. This sort missed our check against the temperatures at which chlorosilanes and TiCl₄ begin to etch fluoride powders, which tests only an order. Over 17 cases, the energy of an atom's whole removal from one flat face in r²SCAN+rVV10 put 28 of 38 like pairs (74%) in the measured order, where the mark was 75% and chance gives 50%. Those cases rest on seven slabs, and no other ligand or sort of surface was tested. With two or more ligands on the atom, one search alone can miss a far lower form. "], "members": [{"member": "1", "note": "[La's share of the crystal] + Hhfac → LaF₂(hfac) + HF.", "r²SCAN+rVV10": 4.06, "HSE06-D3(BJ)": 3.83, "rev-vdW-DF2": 3.49, "RPBE": 2.05, "ωB97M-V": 4.12}, {"member": "2", "note": "[La's share of the crystal] + 2 Hhfac → LaF(hfac)₂ + 2 HF.", "r²SCAN+rVV10": 3.66, "HSE06-D3(BJ)": 3.39, "rev-vdW-DF2": 3.18, "RPBE": 1.89, "ωB97M-V": 3.65}, {"member": "3", "note": "[La's share of the crystal] + 3 Hhfac → La(hfac)₃ + 3 HF. Its own record lists a doubt.", "r²SCAN+rVV10": 3.39, "HSE06-D3(BJ)": 3.08, "rev-vdW-DF2": 2.97, "RPBE": 1.87, "ωB97M-V": 3.28}], "agreement": {"margin": 0.03, "all methods but RPBE": {"on_each_member's_sign": {"agree": 3, "disagree": 0}, "on_each_pair's_order": {"agree": 3, "disagree": 0}}, "all methods": {"on_each_member's_sign": {"agree": 3, "disagree": 0}, "on_each_pair's_order": {"agree": 2, "disagree": 0, "too_close_to_tell": 1}}, "HSE06-D3(BJ) against r²SCAN+rVV10": {"on_each_member's_sign": {"agree": 3, "disagree": 0}, "on_each_pair's_order": {"agree": 3, "disagree": 0}, "mean_difference": -0.27, "mean_absolute_difference_as_percent_of_the_mean_size": 7.3, "mean_absolute_difference_in_changes_between_members_as_percent_of_their_mean_size": 11.9}, "rev-vdW-DF2 against r²SCAN+rVV10": {"on_each_member's_sign": {"agree": 3, "disagree": 0}, "on_each_pair's_order": {"agree": 3, "disagree": 0}, "mean_difference": -0.49, "mean_absolute_difference_as_percent_of_the_mean_size": 13.2, "mean_absolute_difference_in_changes_between_members_as_percent_of_their_mean_size": 22.4}, "ωB97M-V against r²SCAN+rVV10": {"on_each_member's_sign": {"agree": 3, "disagree": 0}, "on_each_pair's_order": {"agree": 3, "disagree": 0}, "mean_difference": -0.02, "mean_absolute_difference_as_percent_of_the_mean_size": 1.6, "mean_absolute_difference_in_changes_between_members_as_percent_of_their_mean_size": 25.4}, "RPBE against r²SCAN+rVV10": {"on_each_member's_sign": {"agree": 3, "disagree": 0}, "on_each_pair's_order": {"agree": 2, "disagree": 0, "too_close_to_tell": 1}, "mean_difference": -1.77, "mean_absolute_difference_as_percent_of_the_mean_size": 47.7, "mean_absolute_difference_in_changes_between_members_as_percent_of_their_mean_size": 73.1}}}]}